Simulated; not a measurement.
{"formula": "C19H15BiO4S", "space_group": "P-1", "property": "Bader charges", "method": {"name": "r²SCAN+rVV10, with Bader's analysis of the density", "program": "our DFT code", "known_error": "In our tests on over 100 crystals, our DFT code's and VASP's mean charges of an element differed by 0.01 e in the median, and by about 0.3 e at most, in perchlorates, where our DFT code's match a calculation with all the electrons."}, "notes": ["Sites are numbered by element in the order of the structure's list, and are given only where an element's atoms differ by 0.05 e or more.", "A Bader charge is not an oxidation state: in a salt it's usually smaller, and in an alloy it also counts how the atoms share the space.", "Our own script averages the atoms' charges, and gives any maximum of the density on a bond between two like atoms of a non-metal or metalloid to those atoms.", "The values leave out spin–orbit coupling.", "The remaining notes are on the crystal's structure and ground state.", "In a crystal of molecules, the gap in r²SCAN+rVV10 was typically 35 to 45% narrower than by G₀W₀ in our tests."], "structure": {"cell": {"a": 8.464, "b": 10.389, "c": 11.261, "alpha": 96.86, "beta": 109.83, "gamma": 110.26}, "sites": [["H", "2i", 0.0313, 0.36, 0.0544], ["H", "2i", 0.0626, 0.9023, 0.7114], ["H", "2i", 0.0631, 0.1454, 0.0006], ["H", "2i", 0.0934, 0.6322, 0.8466], ["H", "2i", 0.1333, 0.8003, 0.9405], ["H", "2i", 0.226, 0.9033, 0.3269], ["H", "2i", 0.2299, 0.6433, 0.1114], ["H", "2i", 0.2741, 0.0386, -0.0203], ["H", "2i", 0.2898, 0.3209, 0.9585], ["H", "2i", 0.3142, 0.1116, 0.7113], ["H", "2i", 0.3599, 0.5935, 0.3203], ["H", "2i", 0.3976, 0.1153, 0.5218], ["H", "2i", 0.4038, 0.6872, 0.9687], ["H", "2i", 0.3984, 0.7949, 0.6052], ["H", "2i", 0.4561, 0.9331, 0.8222], ["C", "2i", 0.001, 0.7804, 0.5206], ["C", "2i", 0.0302, 0.6926, 0.8837], ["C", "2i", 0.0527, 0.7864, 0.4154], ["C", "2i", 0.0979, 0.9003, 0.6273], ["C", "2i", 0.1809, 0.1587, 0.0869], ["C", "2i", 0.1924, 0.904, 0.4118], ["C", "2i", 0.2155, 0.2377, 0.2081], ["C", "2i", 0.2399, 0.0193, 0.6271], ["C", "2i", 0.288, 0.0215, 0.5207], ["C", "2i", 0.2989, 0.3706, 0.7802], ["C", "2i", 0.2996, 0.097, 0.0756], ["C", "2i", 0.3677, 0.2552, 0.3218], ["C", "2i", 0.3676, 0.3397, 0.8986], ["C", "2i", 0.3632, 0.6387, 0.1404], ["C", "2i", 0.3916, 0.397, 0.6983], ["C", "2i", 0.4369, 0.6089, 0.2595], ["C", "2i", 0.4507, 0.114, 0.1857], ["C", "2i", 0.4601, 0.664, 0.0613], ["C", "2i", 0.4842, 0.1922, 0.308], ["Bi", "2i", 0.2383, 0.4278, 0.4991], ["O", "2i", -0.0006, 0.6463, 0.1821], ["O", "2i", 0.0903, 0.4874, 0.663], ["O", "2i", 0.1096, 0.3042, 0.2292], ["O", "2i", 0.4034, 0.3317, 0.4391], ["S", "2i", 0.0753, 0.3656, 0.7199]], "relaxed_in": "r²SCAN+rVV10", "starting_structure": "a measured one from the Crystallography Open Database"}, "values": {"mean_charges_e": {"H": 0.06, "C": 0.01, "Bi": 1.55, "O": -1.29, "S": 2.54}, "charges_of_unlike_sites_e": {"H1": 0.06, "H2": 0.05, "H3": 0.06, "H4": 0.08, "H5": 0.03, "H6": 0.09, "H7": 0.08, "H8": 0.02, "H9": 0.1, "H10": 0.06, "H11": 0.05, "H12": 0.09, "H13": 0.06, "H14": 0.05, "H15": 0.04, "C1": -0.28, "C2": 0.44, "C3": -0.24, "C4": -0.02, "C5": -0.03, "C6": -0.02, "C7": 0.46, "C8": -0.04, "C9": -0.02, "C10": -0.24, "C11": -0.04, "C12": 0.64, "C13": -0.02, "C14": -0.05, "C15": -0.27, "C16": -0.02, "C17": -0.04, "C18": -0.03, "C19": -0.05, "O1": -1.38, "O2": -1.39, "O3": -1.18, "O4": -1.24}, "mean_basin_volumes_Å3": {"H": 6.7, "C": 11.1, "Bi": 24.0, "O": 15.8, "S": 7.3}}, "ground_state": {"method": "r²SCAN+rVV10", "program": "our DFT code", "energy_above_hull_meV_per_atom": 280, "magnetic_order": "none"}, "notes_on_the_results": {"notes": ["The basins leave out 4% of the cell, where the density is under 0.001 electrons per bohr³.", "The remaining notes are on the crystal's structure and ground state.", "Its volume ends 6% smaller than in the measured structure from which it began. The calculation leaves out thermal and zero-point expansion."]}, "run_times": {"this_property": ["Our DFT code, r²SCAN+rVV10 single point with Bader charges (80 atoms, 60 k-points): 52 s on 16 vCPUs (Intel Xeon)."]}}